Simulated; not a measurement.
{"formula": "KEuPSe4", "space_group": "P2_1/m", "property": "relaxed structure and ground state", "method": {"name": "AM05", "program": "VASP 6.6.1", "in_general": "The crystal is relaxed with density functional theory in VASP, a plane-wave PAW code, using AM05, a GGA functional, with spin. DFT starts from a learned potential's guess (PET-MAD or PET-OMat) where that lies near the starting structure, and from the starting structure too where the guess goes far. A few collinear magnetic orders are tried wherever a moment survives, and the relaxation keeps the starting symmetry unless such an order lowers it. All this is at 0 K, for perfectly ordered crystals, without zero-point energy, spin–orbit coupling, a Hubbard U or long-range dispersion forces. VASP gives the energies, forces and stresses, and our own optimiser moves the atoms and the cell, with the stress corrected for the finite cutoff.", "caveats": ["The ground state's runs didn't search the filling of the open d or f shell, so a state of lower energy, perhaps with a gap, may have been missed."]}, "notes": ["Eu's 4f electrons are in the valence. Functionals often place such levels poorly, and we haven't tested AM05 on them."], "caution": "Some of these results are doubtful; see the notes after them.", "values": {"volume_Å3_per_atom": 29.3, "density_g_per_cm3": 4.36, "formation_energy_eV_per_atom": -0.982, "band_gap_eV": 0.0, "magnetic_order": "ferromagnetic", "net_spin_moment_μB_per_formula_unit": 6.93, "largest_atomic_spin_moment_μB": 6.74}, "structure": {"cell": {"a": 6.794, "b": 6.871, "c": 9.22, "beta": 107.66}, "sites": [["K", "2e", 0.2516, 0.25, 0.4366], ["Eu", "2e", 0.2689, 0.25, 0.9511], ["P", "2e", 0.7028, 0.25, 0.8145], ["Se", "2e", 0.884, 0.25, 0.0589], ["Se", "2e", 0.9014, 0.25, 0.6642], ["Se", "4f", 0.4925, 0.5066, 0.7725]], "relaxed_in": "AM05", "starting_structure": "a measured one from the Crystallography Open Database", "before_relaxation": {"space_group": "P2_1/m", "cell": {"a": 6.847, "b": 6.952, "c": 9.044, "beta": 107.68}, "sites": [["K", "2e", 0.2265, 0.25, 0.4305], ["Eu", "2e", 0.2713, 0.25, 0.9525], ["P", "2e", 0.6985, 0.25, 0.8037], ["Se", "2e", 0.8702, 0.25, 0.0529], ["Se", "2e", 0.9007, 0.25, 0.655], ["Se", "4f", 0.4951, 0.5018, 0.7558]]}}, "measured": ["Measured at 173 K: a = 6.847 Å, b = 6.952 Å, c = 9.044 Å and β = 107.68° (Aitken et al., Inorganic Chemistry, 2000; COD 4320829). The relaxed volume is the same. In the measured cell, the relaxed fractional coordinates put every atom within 0.17 Å of its measured place."], "notes_on_the_results": {"notes": ["Relaxed KEuPSe₄: space group P2_1/m, 14 atoms in the primitive cell, 29.30 Å³ per atom, 4.36 g/cm³", "Neighbours: K has 8 Se at 3.40 to 3.63 Å [1 more Se at 4.27 Å]. Eu has 8 Se (6 at 3.04 to 3.11 and 2 at 3.58 Å) [1 more Se at 3.99 Å]. P has 4 Se (1 at 2.21, 1 at 2.22 and 2 at 2.23 Å). Se1 has 1 P at 2.22 Å, 3 Eu (1 at 3.07 and 2 at 3.58 Å) and 1 K at 3.62 Å. Se2 has 1 P at 2.21 Å, 1 Eu at 3.04 Å and 3 K (1 at 3.62 and 2 at 3.63 Å). Se3 has 1 P at 2.23 Å, 2 Eu at 3.07 and 3.11 Å and 2 K at 3.40 and 3.51 Å. The shortest Eu–P distance is 3.54 Å and K–P 3.88 Å.", "DFT ends in this structure both from the starting structure and from a learned potential's guess.", "Formation energy: −0.982 eV per atom, from bcc K (space group Im-3m), hcp Eu (space group P6_3/mmc, ferromagnetic in AM05; AM05 puts this form 16 meV per atom lower than bcc Eu), black P (space group Cmce; measured enthalpies usually start from red P or else from white P, which lies higher) and trigonal Se (space group P3_121).", "Magnetism: undecided, since the lowest states are too close to rank with confidence. One has opposed spins and no net moment, and the results here are for another, which is ferromagnetic, with a net moment of 6.93 μB per formula unit (μ₀M = 0.394 T). The pairs that Se bridges at over 140° are Eu–Se–Eu at 6.79 Å (148°) and 6.87 Å (147°). The moments within atomic spheres, whose radii are about 0.4 of each atom's shortest bond and so grow with it, are Eu 6.74 μB.", "This is the lowest state found from ten collinear starts. On the structure relaxed from parallel spins, rougher runs with fewer k-points give the states these energies in meV per Eu, by the share of Eu–Eu pairs that are opposed: none at 4.56 Å, all at 5.29 Å, all at 6.79 Å, none at 6.87 Å and none at 8.71 Å, −1.4; none at 4.56 Å, all at 5.29 Å, all at 6.79 Å, none at 6.87 Å and all at 8.71 Å, −1.2; half at 4.56 Å, half at 5.29 Å, none at 6.79 Å, all at 6.87 Å and half at 8.71 Å, −1.1; none at 4.56 Å, none at 5.29 Å, none at 6.79 Å, none at 6.87 Å and all at 8.71 Å, −0.6; parallel, 0; half at 4.56 Å, half at 5.29 Å, all at 6.79 Å, all at 6.87 Å and half at 8.71 Å, +0.2. With the full k-points, and relaxed only where that promised a gain, the best other state lies within 0.1 meV per Eu of it. The list leaves out further states, from +1.9 up.", "Band gap (AM05): none, so it is a metal. The density of states at the Fermi level, averaged over about 0.1 eV, is 0.48 per eV per atom. Its spin polarisation is 72%, in favour of the majority spin. It isn't a half-metal: the minority spin has a gap of 1.40 eV, but the Fermi level lies 0.24 eV above it."]}, "run_times": {"this_calculation": ["VASP, AM05 single point, 10 runs (14 atoms, spin-polarised): from 78 s (18 k-points, light settings) to 7.3 min (120 k-points) on 16 vCPUs, summing to 38 min.", "VASP, AM05 single point, 9 runs (28 atoms, spin-polarised): from 4.5 min to 14 min (both of those: 36 k-points, light settings) on 32 vCPUs, summing to 73 min.", "The learned potential PET-OMat, finite-difference Hessian to precondition DFT's relaxation, 2 runs (14 atoms): 11 s each on 4 vCPUs (AMD EPYC).", "VASP, AM05 relaxation, 2 runs (14 atoms, spin-polarised): 14 min (24 k-points, 5 steps) and 17 min (54 k-points, 4 steps) on 16 vCPUs (AMD EPYC).", "VASP, AM05 single point with band energies (14 atoms, 120 k-points, bands at 157 k-points, spin-polarised): 23 min on 16 vCPUs (AMD EPYC).", "Together these used 64 vCPU-hours."]}}